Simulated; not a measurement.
{"formula": "CuGaSn", "space_group": "R-3m", "property": "Mössbauer parameters", "of": {"nucleus": "119Sn"}, "method": {"name": "r²SCAN", "program": "dft", "known_error": "In our tests its isomer shifts missed 27 measured ones by 0.12 mm/s on average, and its splittings were typically a quarter off, and too large for tin(II)."}, "notes": ["The parameters are for atoms at rest. Velocities are for the γ ray of 23.87 keV. The splitting has the sign of eQVzz, for the excited level's tabulated quadrupole moment Q of −132 mb (Stone, IAEA, INDC(NDS)-0833, 2021).", "The isomer shift is against CaSnO₃ or SnO₂, from the density at the nucleus by a straight line that is fitted to the measured shifts of 27 sites. How well it ranks similar crystals hasn't been tested.", "Spin–orbit coupling is left out, which can move the gradients at and beside Sn. In our tests it moved some heavy elements' by next to nothing, and Bi's in Bi₂Se₃ by over half.", "The remaining notes are on the crystal's structure and ground state.", "r²SCAN puts grey tin, the reference for Sn, about 0.1 eV per atom too far below white tin, the metal (against the real difference in Mehl et al., arXiv:2010.07168). So a metal's formation energy can be about 0.1 eV too high for each Sn atom, as our fit to measured intermetallics also finds, with a wide scatter. That changes its energy above the hull only where elemental Sn is a competing phase."], "structure": {"cell": {"a": 4.313, "c": 21.191}, "sites": [["Cu", "6c", 0, 0, 0.2453], ["Ga", "6c", 0, 0, 0.1289], ["Sn", "6c", 0, 0, 0.3798]], "relaxed_in": "r²SCAN", "starting_structure": "a calculated one from the Alexandria database"}, "values": {"sites": {"Sn": {"isomer_shift_mm_per_s": 2.18, "quadrupole_splitting_mm_per_s": -0.54, "Vzz_1e21_V_per_m2": 6.46, "asymmetry": 0, "Vzz_axis": "along c (towards a neighbouring Cu)"}}}, "ground_state": {"method": "r²SCAN", "program": "dft", "energy_above_hull_meV_per_atom": 88, "magnetic_order": "none"}, "notes_on_the_results": {"notes": ["By Löwdin's projections, Sn's valence shell holds 1.48 s and 2.65 p electrons, of which the p orbital along the axis of Vzz holds 0.84 electrons, and the two across it 0.91 each on average. These counts move charge from anions to cations, so they compare only between sites with like neighbours, and to about 0.03 electron. In our tests an imbalance of under 0.2 electron followed the gradient poorly. In a few test crystals an s electron was worth about +3.6 mm/s of shift, and a p electron −0.4."]}, "run_times": {"this_property": ["r²SCAN single point with electric field gradients (6 atoms, 4,000 k-points): 7 s on 16 vCPUs (AMD EPYC).", "r²SCAN single point with electric field gradients (6 atoms, 1,728 k-points): 27 s on 4 vCPUs (Intel Xeon).", "r²SCAN single point (6 atoms, 864 k-points): 19 s on 4 vCPUs (Intel Xeon).", "Together these used 4.9 vCPU-minutes."]}}